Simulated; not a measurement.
{"fragment": "Mo(CH2CHCH2)Cp", "formula": "MoC8H10", "abbreviations": {"Cp": "cyclopentadienyl, C5H5"}, "face": "Mo(110)", "about": "Part of a network of reactions for the thermal atomic layer deposition of Mo on itself. The slab was cut from the crystal at rev-vdW-DF2's lattice (a = 3.149 Å), and is 6.7 Å thick, with its lowest 50% of atoms held. In rev-vdW-DF2's tests of this slab with Cl, CO and an adatom, a finer k-mesh than the energies' moved an energy of adsorption by up to 0.03 eV (1.5%), a wider cell (where the site was the same) by 0.02 eV (0.8%), and more held layers by 0.02 eV (0.9%), where the percentages are of those energies' mean size. ", "method": "Plane-wave PAW DFT. rev-vdW-DF2 made the structures and vibrations, from starts that learned potentials proposed, and r²SCAN+rVV10, optB88-vdW and RPBE are single points on those structures. optB88-vdW is close kin to rev-vdW-DF2, so their agreement shows little, and RPBE has no dispersion, so it binds large fragments too weakly. A star marks what is adsorbed. Each fragment is alone in its cell on a clean face, where a film that grows is crowded and rough. Energies are electronic, with no zero-point energy unless they say so. The slab is Mo64, with its lowest 32 atoms held, in a cell of 1.12 nm² by 25 Å, with a dipole correction. Its k-mesh is 2×2 shifted for structures and 3×3 for energies, which are extrapolated from a Gaussian smearing of 0.2 eV. Each energy had a search for lower electronic states. rev-vdW-DF2's also tested for a magnet, and the other methods have spin only where it found one. Free molecules and solids were relaxed in rev-vdW-DF2 too, in cells and meshes of their own, and each method has one cutoff for them and the slab. Atoms count as bonded within 1.22 times the sum of their covalent radii plus 0.1 Å, and hollows of different stacking aren't told apart. Wavenumbers are with the slab held still, so by the reduced mass the stretch of a bond to one of its atoms is too low, by up to about half where that atom is much the lighter.", "search": "The learned potential PET-MAD relaxed 112 starts, which were made by docking it at random sites. It then tried 96 changes to the lowest. Another learned potential relaxed 144 more starts. DFT relaxed 2 of the proposed structures.", "known_errors": ["Against 9 binding energies of H, O and small molecules on Ru, Rh and Ir, derived from measurements, the mean absolute error was 0.33 eV (29% of the mean size) in rev-vdW-DF2, 0.49 (43%) in r²SCAN+rVV10, 0.33 (29%) in optB88-vdW and 0.29 (25%) in RPBE. In rev-vdW-DF2, all of them were too strong. RPBE's error is mostly that of NH₃ and two alkanes, which it binds too weakly or not at all. In rev-vdW-DF2, 7 differences between them of over 0.2 eV (0.61 on average) were 25% off, and 100% had the right sign. So rev-vdW-DF2 missed our pass mark (0.2 eV and 25%, with differences under 50% off and 85% right in sign). Trends between faces are barely tested. No measured case had a halogen, a precursor or a large ligand, or was on Mo or a compound.", "In all 26 whole reactions that were checked against tabulated enthalpies (of metal halides, carbonyls and RuO₄), all four methods put the way from the gaseous precursor to the film too far uphill, by a mean 1.6 to 1.9 eV a molecule (47% to 57% of the mean size). Their spread doesn't show this error, and how it's shared among the steps is unknown.", "A random 75 early fragments were searched again, about three times as hard and from another seed. In rev-vdW-DF2 that found a state over 0.1 eV lower (3% of a mean formation energy) in 6 of them, by at most 0.8 eV. The larger ones among them had had about 50 to 65 starts on PET-MAD, where later ones have 112."], "first_starts_that_became_something_else_on_PET-MAD": {"MoH(CH2CCH2)(Cp)*": 3, "Mo(CH2CHCH)(Cp)* + H*": 2, "MoH(CH2CHCH)(Cp)*": 2, "Mo(CH2CCH2)(Cp)* + H*": 1, "others": 4}, "formation_energy_eV": {"reaction": "Mo(solid) + 8 CH4(g) → Mo(CH2CHCH2)(Cp)* + 11 H2(g)", "rev-vdW-DF2": 6.02, "r²SCAN+rVV10": 6.72, "optB88-vdW": 6.14, "RPBE": 8.8, "range": "2.78 eV, 40% of their mean size (0.70 eV without RPBE)", "signs": "agree"}, "in_rev-vdW-DF2": {"bonded": "Mo to 4 Mo; C to 2 Mo; C to 1 Mo (×2); C to 3 Mo; H to 1 Mo", "bonds_to_the_slab_Å": {"Mo1–Mo(s)": [2.56, 2.57, 2.78, 2.95], "C2–Mo(s)": [2.32, 2.36], "C5–Mo(s)": [2.13], "C7–Mo(s)": [2.31, 2.33, 2.62], "H9–Mo(s)": [2.15], "C14–Mo(s)": [2.56]}, "own_bonds_Å": {"Mo1–C5": 2.42, "C2–C5": 1.5, "C5–C7": 1.51, "Mo1–C10": 2.38, "Mo1–C12": 2.35, "C10–C12": 1.42, "Mo1–C14": 2.31, "C12–C14": 1.44, "Mo1–C16": 2.36, "C14–C16": 1.44, "Mo1–C18": 2.39, "C10–C18": 1.43, "C16–C18": 1.42}, "bader_charge_e": -1.06, "bader_charges_e": {"Mo1": 0.55, "C2": -0.38, "C5": -0.34, "C7": -0.42, "C10": -0.13, "C12": -0.12, "C14": -0.25, "C16": -0.12, "C18": -0.13}, "work_function_eV": {"clean": 4.84, "with_it": 3.77}, "d_band_centre_of_the_bonded_atoms_when_clean_eV": -0.21, "largest_move_of_a_slab_atom_Å": 0.21, "wavenumbers_cm-1": "59 85 102 115 124 125 165 260 282 303 318 320 350 377 463 470 560 573 627 654 696 761 767 798 808 820 856 911 921 937 953 995 997 1001 1023 1042 1067 1089 1125 1166 1209 1270 1313 1314 1340 1386 1394 2540 2631 2655 2786 2873 2942 3119 3129 3137 3141", "poses_and_their_eV_above_it_on_the_structures_mesh": [["Mo to 4 Mo; C to 2 Mo; C to 1 Mo (×2); C to 3 Mo; H to 1 Mo", 0.0], ["Mo to 3 Mo; C to 2 Mo; H to 1 Mo (×2); C to 1 Mo; C to 3 Mo", 0.5]], "structure_Å": "Mo1 0.00 0.00 1.99; C2 -1.92 2.74 1.98; H3 -2.87 3.31 2.20; H4 -1.06 3.22 2.47; C5 -2.02 1.28 2.32; H6 -1.67 0.97 3.32; C7 -3.29 0.62 1.83; H8 -3.41 -0.40 2.27; H9 -4.21 1.23 2.12; C10 0.92 0.25 4.17; H11 0.74 1.14 4.76; C12 1.98 0.06 3.26; H13 2.79 0.75 3.04; C14 1.82 -1.25 2.66; H15 2.63 -1.79 2.10; C16 0.68 -1.87 3.27; H17 0.32 -2.88 3.06; C18 0.11 -0.94 4.18; H19 -0.78 -1.10 4.78; Mo(s) -0.85 -1.41 0.03; Mo(s) -1.73 1.25 0.21; Mo(s) 1.87 -1.30 0.11; Mo(s) 1.04 1.31 0.03; Mo(s) -2.71 3.82 0.03; Mo(s) -3.53 -1.30 0.06; Mo(s) -4.54 1.29 0.00"}, "run_times": ["a search for a fragment's poses with the learned potential PET-MAD (83 atoms): 750 s on 16 vCPUs (AMD EPYC).", "relaxations with a learned potential, and not DFT (83 atoms): 29 s on one shared H100.", "rev-vdW-DF2 relaxation of a slab, 3 runs (64 to 83 atoms): 29 to 356 s each on 16 vCPUs (AMD EPYC).", "rev-vdW-DF2 single point on a slab, with a search for lower electronic states, 3 runs (64 to 83 atoms): 20 to 433 s each on 16 vCPUs (AMD EPYC).", "r²SCAN+rVV10 single point on a slab, with a search for lower electronic states, 2 runs (64 to 83 atoms): 166 to 227 s each on 16 vCPUs (AMD EPYC).", "optB88-vdW single point on a slab, with a search for lower electronic states, 2 runs (64 to 83 atoms): 41 to 70 s each on 16 vCPUs (AMD EPYC).", "RPBE single point on a slab, with a search for lower electronic states, 2 runs (64 to 83 atoms): 45 to 74 s each on 16 vCPUs (AMD EPYC).", "rev-vdW-DF2 force constants of an adsorbate by finite differences in the DFT code, 4 runs (83 atoms): 379 to 772 s each on 16 vCPUs (AMD EPYC)."]}